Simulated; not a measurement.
{"formula": "Pd5In2Ge", "space_group": "Pbam", "property": "Bader charges", "method": {"name": "r²SCAN, with Bader's analysis of the density", "program": "our DFT code", "known_error": "In our tests on over 100 crystals, our DFT code's and VASP's mean charges of an element differed by 0.01 e in the median, and by about 0.3 e at most, in perchlorates, where our DFT code's match a calculation with all the electrons."}, "notes": ["A Bader charge is not an oxidation state: in a salt it's usually smaller, and in an alloy it also counts how the atoms share the space.", "Our own script averages the atoms' charges, and gives any maximum of the density on a bond between two like atoms of a non-metal or metalloid to those atoms.", "Electrons between the atoms, as in an electride, count as an atom's unless the density has a maximum there."], "values": {"mean_charges_e": {"Pd": -0.39, "In": 0.75, "Ge": 0.43}, "mean_basin_volumes_Å3": {"Pd": 17.1, "In": 15.2, "Ge": 13.6}}, "structure": {"cell": {"a": 5.631, "b": 10.862, "c": 4.232}, "sites": [["Pd", "2a", 0, 0, 0], ["Pd", "4g", 0.0777, 0.2728, 0], ["Pd", "4h", 0.1775, 0.5938, 0.5], ["In", "4h", 0.1482, 0.8495, 0.5], ["Ge", "2c", 0, 0.5, 0]], "relaxed_in": "r²SCAN", "starting_structure": "a calculated one from the Alexandria database"}, "ground_state": {"method": "r²SCAN", "program": "our DFT code", "energy_above_hull_meV_per_atom": 23, "magnetic_order": "none"}, "run_times": {"this_property": ["Our DFT code, r²SCAN single point with Bader charges (16 atoms, 378 k-points): 23 s on 16 vCPUs (Intel Xeon)."]}}